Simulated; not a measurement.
{"formula": "HgSbP", "space_group": "P3m1", "property": "Mössbauer parameters", "of": {"nucleus": "121Sb"}, "method": {"name": "r²SCAN+rVV10", "program": "dft", "known_error": "In our tests its isomer shifts missed 16 measured ones by 0.5 mm/s on average, and its quadrupole couplings missed 83 measured ones of various elements, three of them Sb's, by 10% in the median."}, "notes": ["The parameters are for atoms at rest. Velocities are for the γ ray of 37.13 keV. The coupling is eQVzz, for the ground level's tabulated quadrupole moment Q of −543 mb (Stone, IAEA, INDC(NDS)-0833, 2021).", "The isomer shift is against InSb, from the density at the nucleus by a straight line that is fitted to the measured shifts of 16 sites. In our tests that line put InSb itself at +0.47 mm/s, and not at zero. How well it ranks similar crystals hasn't been tested.", "Spin–orbit coupling is left out, which can move the gradients at and beside Hg and Sb. In our tests it moved some heavy elements' by next to nothing, and Bi's in Bi₂Se₃ by over half."], "caution": "The crystal's structure or ground state is in some doubt; see the notes after the results.", "values": {"sites": {"Sb": {"isomer_shift_mm_per_s": -2.98, "quadrupole_coupling_mm_per_s": 2.23, "Vzz_1e21_V_per_m2": -5.08, "asymmetry": 0, "Vzz_axis": "along c"}}}, "structure": {"cell": {"a": 3.86, "c": 5.565}, "sites": [["Hg", "1a", 0, 0, 0], ["Sb", "1b", "1/3", "2/3", 0.4003], ["P", "1c", "2/3", "1/3", 0.658]], "relaxed_in": "r²SCAN+rVV10", "starting_structure": "a calculated one from the Alexandria database"}, "ground_state": {"method": "r²SCAN+rVV10", "program": "dft", "energy_above_hull_meV_per_atom": 122, "magnetic_order": "none"}, "notes_on_the_results": {"notes": ["By Löwdin's projections, Sb's valence shell holds 1.80 s and 3.10 p electrons, of which the p orbital along the axis of Vzz holds 1.12 electrons, and the two across it 0.99 each on average. These counts move charge from anions to cations, so they compare only between sites with like neighbours, and to about 0.03 electron. In our tests an imbalance of under 0.2 electron followed the gradient poorly. In a few test crystals an s electron was worth about −19 mm/s of shift, and a p electron +1.", "The remaining notes are on the crystal's structure and ground state.", "The crystal's relaxation moved far from the starting structure.", "The crystal's strongest bonds, judged by their lengths, formed layers before its relaxation, and now form a three-dimensional network."]}, "run_times": {"this_property": ["r²SCAN+rVV10 single point with electric field gradients, 2 runs (3 atoms): 10 s (6,480 k-points) and 13 s (16,820 k-points) on 16 vCPUs (AMD EPYC).", "r²SCAN+rVV10 single point (3 atoms, 3,468 k-points): 25 s on 4 vCPUs (AMD EPYC).", "Together these used 7.8 vCPU-minutes."]}}